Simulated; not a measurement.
{"formula": "Sr3Zn4Sn2", "space_group": "C2/m", "property": "electric field gradients and quadrupole couplings", "method": {"name": "r²SCAN", "program": "dft", "known_error": "In our tests on 74 crystals, 83 quadrupole couplings of various elements lay typically 10% from the measured ones, and within 25% four times in five, though small ones can be far off."}, "notes": ["The gradients are for atoms at rest. Vzz is the tensor's principal value of largest size. A coupling is the size of eQVzz/h, for the isotope's tabulated quadrupole moment Q (Stone, IAEA, INDC(NDS)-0833, 2021). A site's number counts its element's sites in the structure's order.", "Spin–orbit coupling is left out, which can move the gradients at and beside Sn. In our tests it moved some heavy elements' by next to nothing, and Bi's in Bi₂Se₃ by over half."], "caution": "Some of these results are doubtful; see the notes after them.", "values": {"sites": {"Sr1": {"Vzz_1e21_V_per_m2": 2.09, "asymmetry": 0.07, "isotope": "87Sr", "quadrupole_coupling_size_MHz": 15.4, "highest_NQR_line_MHz": 2.56}, "Sr2": {"Vzz_1e21_V_per_m2": -0.93, "asymmetry": 0.43, "isotope": "87Sr", "quadrupole_coupling_size_MHz": 6.87, "highest_NQR_line_MHz": 1.13}, "Zn1": {"Vzz_1e21_V_per_m2": 9.65, "asymmetry": 0.3, "Vzz_axis": "at 90° to its shortest bond (to Zn)", "isotope": "67Zn", "quadrupole_coupling_size_MHz": 28.5, "highest_NQR_line_MHz": 8.4}, "Zn2": {"Vzz_1e21_V_per_m2": 8.95, "asymmetry": 0.11, "Vzz_axis": "at 89° to its shortest bond (to Zn)", "isotope": "67Zn", "quadrupole_coupling_size_MHz": 26.4, "highest_NQR_line_MHz": 7.9}, "Sn": {"Vzz_1e21_V_per_m2": 2.36, "asymmetry": 0.22}}}, "structure": {"cell": {"a": 11.823, "b": 4.605, "c": 9.184, "beta": 104.85}, "sites": [["Sr", "2a", 0, 0, 0], ["Sr", "4i", 0.3322, 0, 0.3339], ["Zn", "4i", 0.0512, 0, 0.3947], ["Zn", "4i", 0.276, 0, 0.9507], ["Sn", "4i", 0.3906, 0, 0.7259]], "relaxed_in": "r²SCAN", "starting_structure": "a calculated one from the Alexandria database"}, "ground_state": {"method": "r²SCAN", "program": "dft", "energy_above_hull_meV_per_atom": 40, "magnetic_order": "none"}, "notes_on_the_results": {"notes": ["At Sr1, Sr2 and Sn, a coarser mesh of k-points may change the gradient by up to a quarter, or by 0.04 × 10²¹ V/m² where it is small."]}, "run_times": {"this_property": ["r²SCAN single point with electric field gradients, 2 runs (9 atoms): 21 s (768 k-points) and 38 s (1,728 k-points) on 16 vCPUs (AMD EPYC)."]}}